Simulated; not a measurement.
{"formula": "AgNiCo3O8", "space_group": "C2/m", "property": "lattice thermal conductivity", "of": {"temperature_K": 300}, "method": {"name": "harmonic phonons by finite displacements in r²SCAN+U", "program": "Our DFT code for the forces and phonopy 4.13 for the interpolation, with our own scripts for the force constants and sums", "known_error": "In our tests of r²SCAN, 11 of 136 crystals with a measured structure had an imaginary mode, and in 7 crystals whose lowest mode was at 20i to 73i cm⁻¹, VASP's lay within 9 cm⁻¹ of it."}, "notes": ["The electrons are smeared by 0.15 eV, which weakens any anomaly that comes from the Fermi surface.", "r²SCAN can invent an imaginary mode in a magnetic metal: in our test it gave a stable ferromagnet (hcp Co) a large one, in two programs.", "The k-points can move a metal's low modes far: in our tests a denser mesh raised one by half in one metal, and made a large imaginary one real in another.", "The spectrum is that of this magnetic state, and weak moments that the real metal lacks could hide an instability.", "Wavevectors q are in the reciprocal axes of the conventional cell.", "The remaining notes are on the crystal's structure and ground state.", "In our tests on oxides, the gap in r²SCAN with a U missed measured ones by 0.5 eV on average, and was about as often too wide as too narrow.", "r²SCAN+U can choose the wrong magnetic order, or give one to a crystal that really has none.", "With a U, an order of the d orbitals can distort a crystal far more than it really does."], "caution": "Some of these results are doubtful; see the notes after them.", "structure": {"cell": {"a": 9.817, "b": 5.621, "c": 5.834, "beta": 112.4}, "sites": [["Ag", "2a", 0, 0, 0], ["Ni", "2d", 0, 0.5, 0.5], ["Co", "2c", 0, 0, 0.5], ["Co", "4f", 0.25, 0.25, 0.5], ["O", "4i", 0.207, 0, 0.6735], ["O", "4i", 0.2951, 0, 0.3291], ["O", "8j", 0.0451, 0.2398, 0.3141]], "relaxed_in": "r²SCAN+U (U = 2.4 eV on Ni and 2.3 eV on Co)", "starting_structure": "a calculated one, made by putting other elements into a structure from the Materials Project or the Crystallography Open Database and relaxing it with the learned potential PET-OMat"}, "values": {"conductivity_W_per_m_K": null}, "ground_state": {"method": "r²SCAN+U", "program": "our DFT code", "energy_above_hull_meV_per_atom": 108, "magnetic_order": "antiferromagnetic"}, "notes_on_the_results": {"notes": ["No conductivity was calculated, since the Boltzmann equation needs every phonon to be real.", "The imaginary modes weren't calculated again with more k-points, although too few can make one where the bands are steep.", "There are imaginary modes at 1 of the 6 wavevectors that were calculated. The lowest calculated mode is 110i cm⁻¹ at q = (1/2, 1/2, 0). It has 52% of its kinetic energy on O, 25% on Co and 23% on Ag. O moves furthest. So the crystal, as calculated, would distort at 0 K, unless zero-point motion prevents it. Heat can make such a structure stable, which harmonic phonons can't show.", "Its d or f orbitals are ordered, and how its modes split depends on which of their states the search found.", "The remaining notes are on the crystal's structure and ground state.", "The crystal's relaxation began in space group R-3m with 13 atoms in the primitive cell, and didn't keep that symmetry."]}, "run_times": {"this_property": ["Our DFT code, r²SCAN+U single point, 114 runs (spin-polarised): from 87 s (26 atoms, 192 k-points) to 6.1 min (52 atoms, 96 k-points) on 16 vCPUs, summing to 6.8 h.", "phonopy, phonon spectrum and thermal properties from given force constants (13 atoms): 3 s on 4 vCPUs (AMD EPYC).", "phonopy, phonon density of states from given force constants (13 atoms): 2 s on 4 vCPUs (AMD EPYC).", "Together these used 109 vCPU-hours."]}}